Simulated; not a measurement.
{"formula": "Pt2B", "space_group": "P6_3/mmc", "property": "relaxed structure and ground state", "method": {"name": "optB88-vdW", "program": "VASP 6.6.1", "in_general": "The crystal is relaxed with density functional theory in VASP, a plane-wave PAW code, using optB88-vdW, a nonlocal van der Waals functional, with spin. DFT starts from a learned potential's guess (PET-MAD or PET-OMat) where that lies near the starting structure, and from the starting structure too where the guess goes far. A few collinear magnetic orders are tried wherever a moment survives, and the relaxation keeps the starting symmetry unless such an order lowers it. All this is at 0 K, for perfectly ordered crystals, without zero-point energy, spin–orbit coupling or a Hubbard U. VASP gives the energies, forces and stresses, and our own optimiser moves the atoms and the cell, with the stress corrected for the finite cutoff."}, "values": {"volume_Å3_per_atom": 13.11, "density_g_per_cm3": 16.92, "formation_energy_eV_per_atom": -0.15, "band_gap_eV": 0.0, "magnetic_order": "none"}, "structure": {"cell": {"a": 2.954, "c": 10.411}, "sites": [["Pt", "4f", "1/3", "2/3", 0.616], ["B", "2c", "1/3", "2/3", 0.25]], "relaxed_in": "optB88-vdW", "starting_structure": "a calculated one from the Materials Project", "before_relaxation": {"space_group": "P6_3/mmc", "cell": {"a": 2.928, "c": 10.357}, "sites": [["Pt", "4f", "1/3", "2/3", 0.6162], ["B", "2c", "1/3", "2/3", 0.25]]}}, "notes_on_the_results": {"notes": ["Relaxed Pt₂B: space group P6_3/mmc, 6 atoms in the primitive cell, 13.11 Å³ per atom, 16.92 g/cm³", "Neighbours: Pt has 3 B at 2.20 Å and 10 Pt (1 at 2.79, 6 at 2.95 and 3 at 2.96 Å). B has 6 Pt at 2.20 Å [BPt₆ trigonal prism].", "Formation energy: −0.150 eV per atom, from fcc Pt (space group Fm-3m) and α-rhombohedral B (space group R-3m).", "Magnetism: no moments. No lower state came from starting with parallel spins.", "Band gap (optB88-vdW): none, so it is a metal. The density of states at the Fermi level, averaged over about 0.1 eV, is 0.64 per eV per atom."], "on_the_method": {"caveats": ["This is the hexagonal structure that was first published. A later study finds Pt₂B to be monoclinic."]}}, "run_times": {"this_calculation": ["VASP, optB88-vdW single point, 4 runs (6 atoms): from 19 s (363 k-points, light settings) to 70 s (676 k-points) on 16 vCPUs, summing to 2.7 min.", "The learned potential PET-OMat, finite-difference Hessian to precondition DFT's relaxation (6 atoms): 11 s on 4 vCPUs (AMD EPYC).", "VASP, optB88-vdW relaxation (6 atoms, 300 k-points, 5 steps): 1.7 min on 16 vCPUs (AMD EPYC).", "VASP, optB88-vdW single point with band energies (6 atoms, 676 k-points, bands at 125 k-points): 66 s on 16 vCPUs (Intel Xeon).", "Together these used 89 vCPU-minutes."]}}